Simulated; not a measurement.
{"formula": "Sr2Bi2O5", "space_group": "P2_1/m", "property": "point defect", "of": {"defect": "Bi on Sr's site", "site": ["Sr", "2e", 0.1058, 0.25, 0.1495]}, "method": {"name": "HSE06 supercell at one k-point, with the atoms held where r²SCAN left them after a search in PBEsol, and corrected for its size", "program": "VASP 6.6.1, with our DFT code for the band gap and the permittivities, and pydefect 0.10.1 for the correction"}, "notes": ["Charges from +3 to +1 were calculated, in a supercell of 54 atoms whose images lie 9.7 Å apart. There, at one mean-value k-point, away from Γ, VASP relaxed twelve defect structures with PBEsol, and then, with r²SCAN, the best at each charge that the defect held. A relaxation stops, often at its first step in the second functional, once it is predicted to gain under 4 meV more in the first or 8 meV in the second, and that gain is counted. One that runs out of steps may have up to 50 meV left. The size correction (after Kumagai and Oba) uses a static permittivity of 8.6 to 10.5 by axis. Of two sites it is on the one that is lowest at a charge of +3, by 0.12 eV in PBEsol. Its other charges were started only there, and on another site its levels may differ.", "Only the nearest neighbours are listed, so longer bonds may be left out.", "In such a compound of Bi, HSE06's gap may be too wide as well as too narrow, and the levels' depths err with it."], "caution": "Some of these results are doubtful; see the notes after them.", "structure": {"cell": {"a": 7.433, "b": 6.186, "c": 7.666, "beta": 104.49}, "sites": [["Sr", "2e", 0.1058, 0.25, 0.1495], ["Sr", "2e", 0.1325, 0.25, 0.6579], ["Bi", "2e", 0.617, 0.25, 0.0364], ["Bi", "2e", 0.6333, 0.25, 0.5256], ["O", "2e", 0.5162, 0.25, 0.7518], ["O", "4f", 0.1719, 0.5106, 0.4091], ["O", "4f", 0.1865, 0.5106, 0.9276]], "relaxed_in": "r²SCAN", "starting_structure": "a calculated one from the Materials Project"}, "values": {"host_band_gap_eV": 3.21, "stable_charges": [1, 0], "further_charges_may_be_stable": true, "transition_levels": [{"charges": "+1/0", "above_valence_band_eV": null, "below_conduction_band_eV": null}]}, "ground_state": {"method": "r²SCAN", "program": "our DFT code", "energy_above_hull_meV_per_atom": 0, "magnetic_order": "none"}, "notes_on_the_results": {"notes": ["VASP then ran HSE06 on three of the defect's structures and on the perfect cell, with the atoms held. Those are the states that were stable in r²SCAN or might become so, and the hybrid hasn't tested any other charge. The valence-band top is the perfect cell's highest level, moved by r²SCAN's step from its k-point to the true top, and the gap of 3.2 eV is HSE06's by our DFT code. These values leave out spin–orbit coupling, which narrows the ground state's gap by 0.06 eV.", "As the Fermi level rises through the gap, the defect's charge goes from +1 to 0. (+1/0) isn't settled: at a charge of 0, its electron might trap itself in so polar a crystal, and no distortion that would trap it was calculated. It isn't known whether the defect can turn negative.", "Counting from the valence-band top, the study from r²SCAN's energies, in the same gap, has (+1/0) not settled.", "At a charge of +1, it has 6 O at 2.39 to 2.43 Å, where Sr had 6 O at 2.51 to 2.57 Å.", "The remaining notes are on the crystal's structure and ground state.", "Without spin–orbit coupling, a wide gap in r²SCAN of an oxide of Bi is typically within about 10% of the measured edge of absorption."], "on_the_method": {"known_error": "This sort of defect wasn't checked systematically, but donors' levels deeper than 0.1 eV were 0.3 eV from measured ones on average, and anion vacancies' 0.5 eV."}}, "run_times": {"this_property": ["Our DFT code, r²SCAN single point (18 atoms, 24 k-points): 19 s on 4 vCPUs (Intel Xeon Platinum 8259CL).", "Our DFT code, HSE06 single point with band energies (18 atoms, 24 k-points, bands at 3 k-points): 1.8 min on 16 vCPUs (AMD EPYC).", "Our DFT code, r²SCAN single point with band energies (18 atoms, 75 k-points, bands at 4 k-points): 19 s on 4 vCPUs (AMD EPYC).", "Our DFT code, r²SCAN DFPT Γ-point phonons, permittivity and Born charges with their ground state (18 atoms, 48 k-points, further k-points of its own for the field's response): 92 s on 16 vCPUs (AMD EPYC).", "pydefect, finite-size charge corrections, 18 runs: 2 to 3 s each on 4 vCPUs, summing to 40 s.", "Its runs, timed or not, include those on the perfect crystal, and the semilocal search for the defect's structures."]}}